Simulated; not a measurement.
{"film": "amorphous HfAl₂O₅", "guest": "Y", "method": "Plane-wave PAW DFT in our DFT code, at Γ, in fixed periodic cells with one added atom of the guest. Many starts were proposed by a learned potential, and r²SCAN found every structure here, with a cutoff of 330 eV, coarse grids and a held total spin. Energies are single points at those structures, with a free spin and the program's search for lower electronic states, in r²SCAN, r²SCAN+rVV10 and PBEsol at 570 eV, and in HSE06 and DD-PBE0 at 510 eV. (The cutoffs are smooth, and the program's warnings quote their upper ends, 10% higher.) Another method may prefer another site, spin or path than r²SCAN's. DD-PBE0 is PBE0 with 1/ε∞ of exact exchange, here 0.3. A full shell with a wide gap was tested for a magnetic state only in r²SCAN. There is no spin–orbit coupling, and no thermal or zero-point term. A cell's highest filled and lowest empty Kohn–Sham levels are given where they lie at the guest, shifted for its images, which can put them outside the gap.", "cells": "The film is modelled by 6 periodic cells, with no surface, which were chosen from 8 for a low energy and a wide gap. First the learned potential PET-MAD-S 1.6 quenched them from the melt at a median rate of about 70 K/ps, with springs to keep hot anions from pairing. r²SCAN, in an earlier build of our DFT code, then aged each by keeping whichever of over 100 local disturbances lowered it, and r²SCAN+rVV10 relaxed it to zero stress. This record uses 2 of them.", "check_against_measurements": "We found no measured energy of solution or charge level to check these against. Ten ions' bonds in silica, two silicate glasses and As₂Se₃ were a mean of 3.7% from those in X-ray absorption, and mostly too long, which missed our mark of 3%. The measured ions have compensating charges nearby, which these lack, and six are in a glass of another composition.", "known_errors": "Cells scatter by a median 0.14 eV, and in 10 trials another seed's first search moved the stablest energy by a mean of 0.15 eV (each about 6% of a typical one), and at worst by 0.65 eV. In cells four times as large, 9 energies at charge +1 moved by a mean of 0.02 eV (about 1%), 16 at +2 by 0.10 eV (2%), and 10 at higher charges by 0.25 eV (5%), and at worst by 0.53 eV. About a tenth of charged sites have a potential that is centred away from the guest, and can be further off. VASP's r²SCAN, at the same structures, differed from 21 energies of solution by a mean of 0.04 eV (1.5%). A search twice as hard found a site over 0.1 eV lower for 16 of 81 charges, and ended that much higher for 3. Real films have rarer and deeper sites, and other defects, than a few small cells do, and their density may differ.", "film_alone": {"atoms_in_a_cell": {"Al": 28, "Hf": 14, "O": 70}, "density_g_per_cm3": 5.83, "r²SCAN_permittivity_at_Γ_as_a_median_of_three_cells": {"static": 13.56, "optical": 3.38}, "gap_at_Γ_eV": {"r²SCAN": 4.77, "r²SCAN+rVV10": 4.72, "PBEsol": 4.12, "HSE06": 5.89, "DD-PBE0": 7.15}}, "definitions": "An energy of solution is that of moving one atom from its own crystal (hcp Y, relaxed in each semilocal method on a dense mesh), or from the vacuum, to the lowest site found in a cell. Any electrons go to or from the middle of that method's gap. A real contact sets another Fermi level, and each eV higher adds the charge × 1 eV, so a negative energy needn't mean that the metal dissolves. A charge is the whole cell's, and needn't be the guest's oxidation state. Its images are corrected by Kumagai and Oba's scheme. Charges from 0 to +3 were tried. A learned potential relaxed over 100 starts in a cell, in its voids and its bonds, and at each charge r²SCAN relaxed the lowest few and some others. In cell 1 r²SCAN also started from low sites found there for Sn, Mo and Fe. In cell 2 r²SCAN also started from low sites found there for Ir, Au and Ti. The guest replaces no atom, so a slow reaction with the film could end lower. A charge has values only if r²SCAN leaves no loose electron, hole or spin in the film in at least half of the cells, though the film's own bonds may take up or give a pair of electrons. A level under 0 or over the gap lies in a band. Two of the film's atoms count as bonded up to 0.33 Å over their covalent radii's sum, unless both are Si, Ge, B or P and they share two or more N, O or C neighbours. A bond is listed as broken or made only if their distance also changes by over 0.5 Å, and a metal's contacts with metals, Si or Ge aren't listed.", "stablest_charge_at_mid-gap": {"r²SCAN": "+3", "r²SCAN+rVV10": "+3", "PBEsol": "+3", "HSE06": "+3", "DD-PBE0": "+3"}, "its_mean_energy_of_solution_eV": {"from_its_crystal": {"r²SCAN": -4.31, "r²SCAN+rVV10": -4.59, "PBEsol": -4.17}, "from_the_free_atom": {"r²SCAN": -8.42, "r²SCAN+rVV10": -8.93, "PBEsol": -8.78, "HSE06": -8.85, "DD-PBE0": -9.2}}, "references'_moments_μB": {"the_free_atom": 1.0, "an_atom_of_its_crystal": {"r²SCAN": 0.7, "r²SCAN+rVV10": 0.6, "PBEsol": 0.0}}, "methods_agree_on": {"the_sign_from_its_crystal": true, "the_sign_from_the_free_atom": true}, "by_charge": {"+3": {"mean_from_its_crystal_eV": {"r²SCAN": -4.31, "r²SCAN+rVV10": -4.59, "PBEsol": -4.17}, "mean_from_the_free_atom_eV": {"r²SCAN": -8.42, "r²SCAN+rVV10": -8.93, "PBEsol": -8.78, "HSE06": -8.85, "DD-PBE0": -9.2}, "r²SCAN_lowest_sites": {"cell 1": {"from_its_crystal_eV": -4.29, "charge_correction_in_that_eV": 1.36, "film's_bonds_changed": {"broken": {"Al–O": 8, "Hf–O": 3}, "made": {"Al–O": 4, "Hf–O": 5}}, "neighbours_Å": "O 2.17, O 2.26, O 2.31, O 2.34, O 2.39, O 2.44, O 2.51", "guest's_Bader_charge_e": 2.26, "cell's_moment_μB": 0, "atoms_within_3.6_Å_of_the_guest_xyz": "O 1.27 -1.14 1.35; O -1.46 0.26 1.70; O 1.90 1.29 0.20; O 1.33 0.50 -1.86; O -2.20 -0.52 -0.77; O -0.21 -2.41 -0.29; O -1.58 1.95 0.07; Al 2.91 0.16 -0.80; Al -2.95 0.68 0.58; Al -2.03 -2.29 -0.55; Al -1.16 2.26 1.83; Al 1.54 2.38 -1.41; Al 0.41 -2.87 1.37; O 0.55 2.59 1.97; Al -1.39 -1.03 2.92; O -0.06 3.03 -1.90; Al -1.74 2.76 -1.49"}, "cell 2": {"from_its_crystal_eV": -4.33, "charge_correction_in_that_eV": 1.21, "film's_bonds_changed": {"broken": {"Al–O": 6, "Hf–O": 5}, "made": {"Al–O": 7, "Hf–O": 3}}, "neighbours_Å": "O 2.10, O 2.25, O 2.28, O 2.32, O 2.33, O 2.56, O 2.87", "guest's_Bader_charge_e": 2.23, "cell's_moment_μB": 0, "atoms_within_3.6_Å_of_the_guest_xyz": "O 1.80 0.35 1.01; O -0.74 0.96 -1.90; O -1.23 -0.21 1.91; O -1.02 -2.08 0.10; O 1.47 -1.65 -0.76; O -1.26 2.17 0.52; O 2.11 0.32 -1.91; Al 1.16 -1.17 -2.49; Al -1.88 2.11 -1.20; Al -1.93 1.39 1.95; Al -2.19 -1.80 1.45; O 0.81 -1.81 2.57; Hf 1.18 -2.94 0.85; Hf 3.38 -0.13 -0.28"}}}}, "charges_with_no_value": {"0": "In r²SCAN an electron lies in the film, away from the guest, in most or all of the cells.", "+1": "In r²SCAN an electron lies in the film, away from the guest, in most or all of the cells.", "+2": "In r²SCAN an electron lies in the film, away from the guest, in most or all of the cells."}, "doubts": ["Some of these results are doubtful; see the notes after them."], "notes_on_the_results": {"doubts": ["At charge +3 in cell 1, a site that was lower only by the film's own settling was passed over.", "At charge +3 in cell 1, the film ends 0.44 eV lower in r²SCAN once the guest is taken out again, and that gain isn't counted."]}, "run_times": ["the guest's starting places, by geometry alone, 2 runs: 8 to 12 s each on 4 vCPUs (AMD EPYC 9755).", "relaxations with a learned potential, and not DFT, 16 runs (113 atoms): 4 to 23 s each on one shared H100.", "relaxations at each charge, in r²SCAN at the searches' cutoff, in our DFT code, 2 runs (113 atoms): 68 to 99 s each on one H100.", "relaxations at each charge, in r²SCAN at the searches' cutoff, in our DFT code, 8 runs (113 atoms): 156 to 1,651 s each on 4 vCPUs (AMD EPYC 9755).", "relaxations of the film with the guest taken out, in r²SCAN at the searches' cutoff, in our DFT code, 6 runs (112 atoms): 192 to 613 s each on 4 vCPUs (AMD EPYC 9755).", "single points in r²SCAN, with the search for lower states, in our DFT code, 6 runs (112 atoms): 83 to 299 s each on 8 vCPUs (AMD EPYC 9755).", "single points in r²SCAN, then r²SCAN+rVV10, then PBEsol, with the search for lower states, in our DFT code, 8 runs (112 to 113 atoms): 82 to 654 s each on 8 vCPUs (AMD EPYC, AMD EPYC 9755).", "single points in HSE06, then DD-PBE0, with the search for lower states, in our DFT code, 2 runs (112 atoms): 20 to 22 s each on one H200.", "single points in HSE06, then DD-PBE0, with the search for lower states, in our DFT code, 6 runs (113 atoms): 17 to 56 s each on one H100.", "the free atom in r²SCAN, in our DFT code (1 atoms): 145 s on 8 vCPUs (AMD EPYC).", "the free atom in r²SCAN+rVV10, in our DFT code (1 atoms): 207 s on 8 vCPUs (AMD EPYC).", "the free atom in PBEsol, in our DFT code (1 atoms): 84 s on 8 vCPUs (AMD EPYC).", "the free atom in HSE06, in our DFT code (1 atoms): 171 s on 8 vCPUs (AMD EPYC).", "the free atom in DD-PBE0, in our DFT code (1 atoms): 186 s on 8 vCPUs (AMD EPYC).", "the guest's own crystal, relaxed in r²SCAN, in our DFT code (2 atoms): 64 s on 8 vCPUs (AMD EPYC).", "the guest's own crystal, relaxed in r²SCAN+rVV10, in our DFT code (2 atoms): 63 s on 8 vCPUs (AMD EPYC).", "the guest's own crystal, relaxed in PBEsol, in our DFT code (2 atoms): 26 s on 8 vCPUs (AMD EPYC)."]}